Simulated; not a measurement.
{"film": "hydrogenated amorphous silicon nitride (SiN:H) with 20% H", "gas": "NH₃", "bond": "Si–N", "reaction": "Si–N + NH₃ → Si–NH₂ + H–N", "method": "Plane-wave PAW DFT in VASP 6.6.1, at Γ, in fixed periodic cells with one molecule and no spin. The learned potential PET-MAD, with D3(BJ), proposed paths from each bond's roomiest sides, chose the bonds that DFT repeats, and chose the optimiser's steps. r²SCAN+rVV10 converged every minimum and saddle on its own forces at 400 eV, and relaxed down both sides of each saddle. Vibrations, and the energies that an outcome or a doubt quotes, are also at those settings. The other energies are single points at those structures, at 600 eV and with harder PAW datasets for most non-metals, in r²SCAN+rVV10, r²SCAN, rev-vdW-DF2 and PBE0-D3(BJ), of which the last three may prefer other structures. The top and the products were also tried as a triplet and with opposed spins, in r²SCAN+rVV10.", "cells": "The film is modelled by 5 periodic cells, with no surface, which were chosen from 12 for a low energy and a wide gap. Each was built from chosen groups, with no dangling bond, by Wooten, Winer and Weaire's bond switching on our own rough springs, at a chosen 2.5 g/cm³, so its chemistry is assumed, and a deposited film has more defects. The learned potential PET-MAD-S 1.6 then relaxed each, with or without a brief anneal, and kept whichever of 40 or more local disturbances lowered it, and r²SCAN+rVV10 relaxed it to zero stress. Relaxing them left one twofold N, in the fourth. This record uses 3 of them, with their atoms relaxed again in VASP.", "atoms_in_a_cell": {"Si": 44, "N": 62, "H": 26}, "check_against_measurements": "These reactions missed our check against the literature, which is thin, and covers only H₂O and H₂ at Si–O, Ge–O, Si–Si and Si–N. With zero-point energies, r²SCAN+rVV10's lowest energies of reaction were 0.5 to 1.6 eV under four measured enthalpies, in silica, a sodium silicate and amorphous silicon, with one sign right. That mean error of 1.1 eV, or 530% of their size, misses both our first mark of 35% and the looser 0.3 eV that replaced it. Looking afterwards, we found each measured value between our lowest and typical ones, so these quickly made cells' most strained bonds are probably weaker than those that such measurements see. Only two of three measured orders were right, as H₂ came out harder to free from silicon than from its nitride. Two barriers met their mark of 25% on average, which says little: H₂'s release from silicon was 36% too high, and SiO₂'s typical barrier for H₂O matched a value that a model only extrapolates from the growth of cracks.", "known_errors": "In 14 such reactions of small molecules, all four functionals put the top too low against CCSD(T), by 0.16 to 0.23 eV on average (12 to 18%). So their agreement doesn't bound the error, and a rate may be 10³ to 10⁴ times too high at 25 °C, though tunnelling would raise the true one. Their energies of reaction were 0.03 to 0.05 eV off (4 to 8%). At 26 bonds in films, none of them a sulphide or selenide, our second DFT code agreed in r²SCAN+rVV10 to about 0.01 eV (1 to 2%). So did a 2×2×2 mesh, but for In₂O₃ and silicon's Si–Si, where it was 0.05 to 0.08 eV higher (3 to 13%). The search can miss the molecule's lowest pose near a bond, which leaves a barrier too low. The rest is by the learned potential. In a cell twice as wide, tops moved by 0.05 eV on average (3%) and products by 0.08 eV (13%), mostly down. The choice of random bonds leaves a typical value unsure by about 0.2 eV (11% of a top, and 27% of an energy of reaction), and a lowest value depends on these cells' few most strained bonds. In eight cases of silicon's compounds with no metal, a search with twice the effort moved no lowest or median top or energy of reaction by over 0.07 eV (7% of their mean size).", "definitions": "The molecule H–Y splits across one of the film's bonds M–X, to give M–Y and X–H. Here M is Si, X is N, and Y is the molecule's N. Energies over the free gas include the strain of making room in a cell of fixed volume, which a surface would spare, and which can outweigh the bonds' own energies in a dense film or for a large molecule. The molecule reacts alone, inside the film. A second molecule, a surface, a charge or a radical can lower the barrier greatly. Other reactions, as where H goes to an atom that isn't bonded to M, weren't searched, and may be easier or end lower. These products too may lie lower once they have moved further apart. The top is the path's highest saddle, and the barrier counts from the lowest minimum found before it, which is usually the intact molecule near the bond or bound to M. Its way through the film to that minimum isn't included, and may be the slower step. The potential also proposed other forms of the molecule and of the products near the path's two ends, and the ways between those and the path weren't followed. The energy of reaction is that of the products' lowest form found. Where the film relaxed lower once the gas was taken away, energies count from that. Rates are for one bond, by harmonic transition-state theory, with no tunnelling or back reaction. Only the molecule, M, X and X's own H vibrate, none more softly than 60 cm⁻¹. A prefactor goes with the barrier as given, and so holds the zero-point term. The rate at 1 bar is the rate once there times the chance that a molecule is there, in equilibrium with an ideal gas, and free energies have each gas at 1 bar. The film needn't last at these temperatures.", "search": "The cells have 504 such bonds. The potential searched 24 at random, and 24 more whose tops or products were their cell's lowest in a quicker look at the rest. At the random ones it found a saddle at 18, products that didn't last at 2, other bonds reacting too or instead at 2, the molecule splitting at another bond first at 1 and no path at 1. Those counts aren't DFT's.", "summary_eV": {"the lowest top over the free gas": {"r²SCAN+rVV10": 0.16, "r²SCAN": 0.43, "rev-vdW-DF2": 0.32, "PBE0-D3(BJ)": 0.09, "note": "With the gas taken from the path's start, the film relaxes to a form 0.13 eV over its first, so energies over the bare film may be too high by as much, and the barrier off by as much."}, "the barrier at the bond with the lowest top": {"r²SCAN+rVV10": 0.67, "r²SCAN": 0.65, "rev-vdW-DF2": 0.74, "PBE0-D3(BJ)": 0.64, "note": "With the gas taken from the path's start, the film relaxes to a form 0.13 eV over its first, so energies over the bare film may be too high by as much, and the barrier off by as much."}, "the lowest energy of reaction": {"r²SCAN+rVV10": -1.04, "r²SCAN": -0.78, "rev-vdW-DF2": -0.75, "PBE0-D3(BJ)": -1.16, "note": "With the gas taken from the path's start, the film relaxes to a form 0.13 eV over its first, so energies over the bare film may be too high by as much, and the barrier off by as much."}, "a typical top over the free gas": {"r²SCAN+rVV10": 3.35, "r²SCAN": 3.64, "rev-vdW-DF2": 3.35, "PBE0-D3(BJ)": 3.18, "note": "It's over 3 bonds. M and X stay bonded at 3 of them."}, "a typical barrier": {"r²SCAN+rVV10": 3.18, "r²SCAN": 3.19, "rev-vdW-DF2": 3.05, "PBE0-D3(BJ)": 3.09, "note": "It's over 3 bonds. M and X stay bonded at 3 of them."}, "a typical energy of reaction": {"r²SCAN+rVV10": 2.38, "r²SCAN": 2.67, "rev-vdW-DF2": 2.4, "PBE0-D3(BJ)": 2.2, "note": "It's over 3 bonds. M and X stay bonded at 3 of them."}}, "methods_agree_on": {"the sign of the lowest energy of reaction": true, "the sign of a typical energy of reaction": true, "the order of the bonds' tops": true, "the order of their energies of reaction": true}, "bonds": [{"cell": 1, "atoms_M_and_X": [25, 80], "chosen_for": "being typical", "outcome": "The path has one saddle. The barrier counts from another minimum of the molecule's, which lies 1.09 eV under the path's start. M and X stay bonded in the products.", "over_the_free_gas_and_the_bare_film_eV": {"before the top": {"r²SCAN+rVV10": 1.0, "r²SCAN": 1.29, "rev-vdW-DF2": 1.1, "PBE0-D3(BJ)": 0.89}, "top": {"r²SCAN+rVV10": 3.34, "r²SCAN": 3.65, "rev-vdW-DF2": 3.23, "PBE0-D3(BJ)": 3.18}, "products": {"r²SCAN+rVV10": 2.26, "r²SCAN": 2.56, "rev-vdW-DF2": 2.26, "PBE0-D3(BJ)": 2.04}}, "barrier_eV": {"r²SCAN+rVV10": 2.35, "r²SCAN": 2.36, "rev-vdW-DF2": 2.14, "PBE0-D3(BJ)": 2.29}, "r²SCAN+rVV10": {"zero-point_energies_to_add_eV": {"before the top": 0.15, "top": 0.03, "products": 0.17}, "top's_imaginary_wavenumber_with_the_rest_of_the_film_held_per_cm": 1321, "bare_film": {"M's_neighbours_Å": "N 1.71, N 1.74, N 1.75, N 1.78", "X's_neighbours_Å": "Si 1.71, Si 1.72, Si 1.73", "angles_at_X_from_M_degrees": [111, 131], "distances_Å": {"M–X": 1.71}, "Bader_charges": {"M": 3.09, "X": -2.32}, "gap_at_Γ_eV": {"r²SCAN+rVV10": 4.2, "PBE0-D3(BJ)": 6.01}}, "before the top": {"distances_Å": {"M–X": 1.7, "M–Y": 4.9, "Y–H": 1.01, "X–H": 6.07}, "Bader_charges": {"M": 3.1, "X": -2.32, "Y": -1.27, "H": 0.44}, "Y's_neighbours_Å": "H 1.01, H 1.01, H 1.02", "gap_at_Γ_eV": {"r²SCAN+rVV10": 4.28, "PBE0-D3(BJ)": 6.09}}, "top": {"distances_Å": {"M–X": 1.92, "M–Y": 1.86, "Y–H": 1.37, "X–H": 1.25}, "Bader_charges": {"M": 3.07, "X": -2.16, "Y": -1.58, "H": 0.47}, "gap_at_Γ_eV": {"r²SCAN+rVV10": 4.23, "PBE0-D3(BJ)": 6.03}}, "products": {"distances_Å": {"M–X": 1.9, "M–Y": 1.91, "Y–H": 2.26, "X–H": 1.05}, "Bader_charges": {"M": 3.07, "X": -2.06, "Y": -1.63, "H": 0.46}, "Y's_neighbours_Å": "H 1.01, H 1.02, Si 1.91, Si 1.92", "other_bonds_changed": {"made": {"Si–N(Y)": 1}}, "gap_at_Γ_eV": {"r²SCAN+rVV10": 4.09, "PBE0-D3(BJ)": 5.9}}, "atoms_about_M_at_the_top_Å": "Si(M) 0.00 0.00 0.00; N -0.26 -0.08 -1.77; N 1.63 0.87 0.14; N(Y) 0.00 0.13 1.86; H(H) -0.25 1.35 1.27; N(X) -0.82 1.73 0.22; N -1.50 -1.17 0.32; N 1.20 -1.96 0.12; H -1.27 -0.04 -1.93; H -0.84 -0.26 2.23; H 0.76 -0.14 2.48; Si -0.47 -2.47 0.73; Si 2.15 1.41 -1.37; Si -0.41 2.88 -1.05; Si 2.25 1.36 1.72; Si -2.14 2.25 1.28; N 2.47 -0.25 2.41; N -2.65 0.82 2.09; N -1.86 2.67 -1.99; N 1.29 2.69 2.41; H -0.56 -2.23 3.10; Si -3.35 2.10 -1.22; N -1.38 3.44 2.24; Si -0.18 2.78 3.33; Si -2.19 0.54 3.79; N -3.37 2.90 0.30; N -0.54 4.47 -0.34; N -0.85 1.50 4.25", "rates": {"25 °C": {"log10_prefactor_per_s": 14.6, "log10_rate_once_there_per_s": -25.1, "log10_rate_at_1_bar_per_s": -52.2, "its_range_over_the_methods": [-57.5, -49.5], "free_energy_of_reaction_eV": 2.91}, "400 °C": {"log10_prefactor_per_s": 13.5, "log10_rate_once_there_per_s": -4.1, "log10_rate_at_1_bar_per_s": -20.8, "its_range_over_the_methods": [-23.1, -19.6], "free_energy_of_reaction_eV": 3.6}, "900 °C": {"log10_prefactor_per_s": 13.1, "log10_rate_once_there_per_s": 3.0, "log10_rate_at_1_bar_per_s": -9.9, "its_range_over_the_methods": [-11.3, -9.3], "free_energy_of_reaction_eV": 4.48}}}}, {"cell": 2, "atoms_M_and_X": [11, 63], "chosen_for": "being typical", "outcome": "The path has one saddle. The barrier counts from another minimum of the molecule's, which lies 0.87 eV under the path's start. The products' lowest form is 0.37 eV under the path's own end. M and X stay bonded in the products.", "over_the_free_gas_and_the_bare_film_eV": {"before the top": {"r²SCAN+rVV10": -0.25, "r²SCAN": 0.03, "rev-vdW-DF2": -0.1, "PBE0-D3(BJ)": -0.31}, "top": {"r²SCAN+rVV10": 3.85, "r²SCAN": 4.13, "rev-vdW-DF2": 3.89, "PBE0-D3(BJ)": 3.6}, "products": {"r²SCAN+rVV10": 2.93, "r²SCAN": 3.22, "rev-vdW-DF2": 2.94, "PBE0-D3(BJ)": 2.7}}, "barrier_eV": {"r²SCAN+rVV10": 4.1, "r²SCAN": 4.1, "rev-vdW-DF2": 3.99, "PBE0-D3(BJ)": 3.91}, "r²SCAN+rVV10": {"zero-point_energies_to_add_eV": {"before the top": 0.11, "top": 0.07, "products": 0.17}, "top's_imaginary_wavenumber_with_the_rest_of_the_film_held_per_cm": 679, "bare_film": {"M's_neighbours_Å": "N 1.72, N 1.73, N 1.74, N 1.75", "X's_neighbours_Å": "Si 1.72, Si 1.73, Si 1.79", "angles_at_X_from_M_degrees": [123, 147], "distances_Å": {"M–X": 1.72}, "Bader_charges": {"M": 3.11, "X": -2.32}, "gap_at_Γ_eV": {"r²SCAN+rVV10": 4.42, "PBE0-D3(BJ)": 6.19}}, "before the top": {"distances_Å": {"M–X": 1.71, "M–Y": 6.03, "Y–H": 1.02, "X–H": 5.79}, "Bader_charges": {"M": 3.11, "X": -2.32, "Y": -1.26, "H": 0.41}, "Y's_neighbours_Å": "H 1.02, H 1.02, H 1.03", "gap_at_Γ_eV": {"r²SCAN+rVV10": 4.5, "PBE0-D3(BJ)": 6.2}}, "top": {"distances_Å": {"M–X": 1.83, "M–Y": 2.42, "Y–H": 1.58, "X–H": 1.07}, "Bader_charges": {"M": 3.1, "X": -2.11, "Y": -1.54, "H": 0.5}, "other_bonds_changed": {"made": {"Si–N(Y)": 1}}, "gap_at_Γ_eV": {"r²SCAN+rVV10": 3.9, "PBE0-D3(BJ)": 5.71}}, "products": {"distances_Å": {"M–X": 1.86, "M–Y": 1.97, "Y–H": 2.44, "X–H": 1.04}, "Bader_charges": {"M": 3.11, "X": -2.0, "Y": -1.61, "H": 0.44}, "Y's_neighbours_Å": "H 1.02, H 1.02, Si 1.83, Si 1.97", "other_bonds_changed": {"made": {"Si–N(Y)": 1}}, "gap_at_Γ_eV": {"r²SCAN+rVV10": 3.83, "PBE0-D3(BJ)": 5.58}}, "atoms_about_M_at_the_top_Å": "Si(M) 0.00 0.00 0.00; N 0.12 1.52 -0.82; N 0.55 -1.22 -1.10; N 0.78 0.35 1.51; N(X) -1.77 -0.36 0.27; H(H) -1.44 -0.74 1.21; N(Y) -0.31 -1.77 1.63; Si 1.48 -1.21 2.07; Si 0.01 -1.11 -2.75; Si 1.35 -2.61 -0.45; H -0.77 -1.52 2.51; N 2.37 -1.90 0.72; H -0.47 -2.76 1.49; Si -3.10 0.76 0.22; N -1.72 -0.96 -2.64; Si -3.12 -1.83 0.43; N -3.34 1.26 -1.36; H -1.40 -0.26 3.63; N 0.54 -4.08 0.22; N -4.15 -0.52 0.74; N 1.29 -2.56 3.15; H 0.33 -2.89 3.13; N -2.92 -3.09 1.61; H -3.18 -2.76 2.54", "rates": {"25 °C": {"log10_prefactor_per_s": 13.0, "log10_rate_once_there_per_s": -56.3, "log10_rate_at_1_bar_per_s": -61.5, "its_range_over_the_methods": [-66.2, -57.3], "free_energy_of_reaction_eV": 3.58}, "400 °C": {"log10_prefactor_per_s": 12.5, "log10_rate_once_there_per_s": -18.2, "log10_rate_at_1_bar_per_s": -24.9, "its_range_over_the_methods": [-27.0, -23.0], "free_energy_of_reaction_eV": 4.27}, "900 °C": {"log10_prefactor_per_s": 12.3, "log10_rate_once_there_per_s": -5.3, "log10_rate_at_1_bar_per_s": -12.3, "its_range_over_the_methods": [-13.5, -11.3], "free_energy_of_reaction_eV": 5.16}}}}, {"cell": 2, "atoms_M_and_X": [21, 76], "chosen_for": "a low top", "outcome": "The path has one saddle. With the rest of the film held, the reacting atoms have no unstable vibration at the top, so their softest stands in for it, and any rate is rougher.", "over_the_free_gas_and_the_bare_film_eV": {"before the top": {"r²SCAN+rVV10": 0.27, "r²SCAN": 0.59, "rev-vdW-DF2": 0.27, "PBE0-D3(BJ)": 0.25}, "top": {"r²SCAN+rVV10": 0.38, "r²SCAN": 0.71, "rev-vdW-DF2": 0.35, "PBE0-D3(BJ)": 0.37}, "products": {"r²SCAN+rVV10": -0.77, "r²SCAN": -0.45, "rev-vdW-DF2": -0.71, "PBE0-D3(BJ)": -0.81}}, "barrier_eV": {"r²SCAN+rVV10": 0.11, "r²SCAN": 0.12, "rev-vdW-DF2": 0.08, "PBE0-D3(BJ)": 0.12}, "r²SCAN+rVV10": {"zero-point_energies_to_add_eV": {"before the top": 0.13, "top": 0.12, "products": 0.09}, "bare_film": {"M's_neighbours_Å": "H 1.48, N 1.73, N 1.76, N 1.78", "X's_neighbours_Å": "Si 1.74, Si 1.77, Si 1.78", "angles_at_X_from_M_degrees": [107, 120], "distances_Å": {"M–X": 1.78}, "Bader_charges": {"M": 2.97, "X": -2.31}, "gap_at_Γ_eV": {"r²SCAN+rVV10": 4.42, "PBE0-D3(BJ)": 6.19}}, "before the top": {"distances_Å": {"M–X": 1.98, "M–Y": 1.97, "Y–H": 1.02, "X–H": 2.62}, "Bader_charges": {"M": 3.0, "X": -2.26, "Y": -1.4, "H": 0.46}, "Y's_neighbours_Å": "H 1.02, H 1.03, H 1.04, Si 1.97", "gap_at_Γ_eV": {"r²SCAN+rVV10": 4.13, "PBE0-D3(BJ)": 5.88}}, "top": {"distances_Å": {"M–X": 2.45, "M–Y": 1.91, "Y–H": 1.02, "X–H": 2.35}, "Bader_charges": {"M": 2.96, "X": -2.2, "Y": -1.44, "H": 0.49}, "gap_at_Γ_eV": {"r²SCAN+rVV10": 4.16, "PBE0-D3(BJ)": 5.89}}, "products": {"distances_Å": {"M–X": 3.34, "M–Y": 1.73, "Y–H": 2.48, "X–H": 1.01}, "Bader_charges": {"M": 2.98, "X": -1.99, "Y": -1.64, "H": 0.44}, "Y's_neighbours_Å": "H 1.01, H 1.02, Si 1.73", "gap_at_Γ_eV": {"r²SCAN+rVV10": 4.36, "PBE0-D3(BJ)": 6.12}}, "atoms_about_M_at_the_top_Å": "Si(M) 0.00 0.00 0.00; H -1.11 -0.97 0.22; N 1.33 -0.97 0.51; N -0.43 0.68 -1.57; N(Y) -0.57 1.05 1.49; H 2.19 -0.59 0.11; N(X) 1.44 1.98 -0.13; H(H) -0.41 2.05 1.32; H -0.03 0.82 2.34; H -1.57 0.94 1.71; Si -1.60 1.95 -1.56; Si 2.35 1.68 -1.54; H -1.05 -1.54 2.73; N 3.22 0.24 -1.16; N -2.53 2.48 -0.18; Si 2.41 2.45 1.18; N 3.52 1.08 1.49; N 1.59 2.87 2.71; H 0.81 3.51 2.59; N 3.53 2.90 -1.89; N 3.31 3.87 0.64", "rates": {"25 °C": {"log10_prefactor_per_s": 12.8, "log10_rate_once_there_per_s": 11.0, "log10_rate_at_1_bar_per_s": -3.5, "its_range_over_the_methods": [-9.1, -3.0], "free_energy_of_reaction_eV": -0.22}, "400 °C": {"log10_prefactor_per_s": 12.8, "log10_rate_once_there_per_s": 12.0, "log10_rate_at_1_bar_per_s": 1.0, "its_range_over_the_methods": [-1.5, 1.2], "free_energy_of_reaction_eV": 0.39}, "900 °C": {"log10_prefactor_per_s": 12.8, "log10_rate_once_there_per_s": 12.3, "log10_rate_at_1_bar_per_s": 2.6, "its_range_over_the_methods": [1.2, 2.8], "free_energy_of_reaction_eV": 1.16}}}}, {"cell": 2, "atoms_M_and_X": [25, 96], "chosen_for": "a low top and low products", "outcome": "The path has one saddle. The barrier counts from another minimum of the molecule's, which lies 0.06 eV under the path's start.", "over_the_free_gas_and_the_bare_film_eV": {"before the top": {"r²SCAN+rVV10": -0.51, "r²SCAN": -0.22, "rev-vdW-DF2": -0.42, "PBE0-D3(BJ)": -0.54}, "top": {"r²SCAN+rVV10": 0.16, "r²SCAN": 0.43, "rev-vdW-DF2": 0.32, "PBE0-D3(BJ)": 0.09}, "products": {"r²SCAN+rVV10": -1.04, "r²SCAN": -0.78, "rev-vdW-DF2": -0.75, "PBE0-D3(BJ)": -1.16}}, "barrier_eV": {"r²SCAN+rVV10": 0.67, "r²SCAN": 0.65, "rev-vdW-DF2": 0.74, "PBE0-D3(BJ)": 0.64}, "r²SCAN+rVV10": {"zero-point_energies_to_add_eV": {"before the top": 0.09, "top": -0.01, "products": 0.12}, "top's_imaginary_wavenumber_with_the_rest_of_the_film_held_per_cm": 1189, "bare_film": {"M's_neighbours_Å": "H 1.49, N 1.69, N 1.79, N 1.79", "X's_neighbours_Å": "H 1.03, Si 1.79, Si 1.79", "angles_at_X_from_M_degrees": [109, 136], "distances_Å": {"M–X": 1.79}, "Bader_charges": {"M": 3.0, "X": -1.95}, "gap_at_Γ_eV": {"r²SCAN+rVV10": 4.42, "PBE0-D3(BJ)": 6.19}}, "before the top": {"distances_Å": {"M–X": 1.79, "M–Y": 3.26, "Y–H": 1.02, "X–H": 2.3}, "Bader_charges": {"M": 2.99, "X": -1.95, "Y": -1.25, "H": 0.41}, "Y's_neighbours_Å": "H 1.02, H 1.02, H 1.02", "gap_at_Γ_eV": {"r²SCAN+rVV10": 4.32, "PBE0-D3(BJ)": 6.08}}, "top": {"distances_Å": {"M–X": 2.09, "M–Y": 1.88, "Y–H": 1.23, "X–H": 1.38}, "Bader_charges": {"M": 3.01, "X": -1.81, "Y": -1.51, "H": 0.52}, "gap_at_Γ_eV": {"r²SCAN+rVV10": 4.37, "PBE0-D3(BJ)": 6.07}}, "products": {"distances_Å": {"M–X": 2.62, "M–Y": 1.71, "Y–H": 2.74, "X–H": 1.02}, "Bader_charges": {"M": 3.02, "X": -1.6, "Y": -1.66, "H": 0.42}, "Y's_neighbours_Å": "H 1.01, H 1.02, Si 1.71", "gap_at_Γ_eV": {"r²SCAN+rVV10": 4.29, "PBE0-D3(BJ)": 5.98}}, "atoms_about_M_at_the_top_Å": "Si(M) 0.00 0.00 0.00; H 1.04 0.20 1.06; N 0.33 -0.63 -1.58; N -0.07 1.77 -0.25; N(Y) -1.85 -0.27 0.18; H(H) -1.46 -1.28 0.76; N(X) -0.21 -1.82 1.01; H -0.42 -1.19 -1.98; H 0.42 2.29 0.49; H -2.28 -0.45 -0.74; H -2.37 0.48 0.64; H -0.01 -1.59 1.98; Si 0.10 -3.49 0.81; N 1.72 -3.71 0.11; H -3.26 -0.26 2.78; N -1.02 -4.24 -0.30; N -2.54 -3.55 1.61; H -4.33 -1.20 1.29; N -0.13 -4.36 2.36", "rates": {"25 °C": {"log10_prefactor_per_s": 13.7, "log10_rate_once_there_per_s": 2.3, "log10_rate_at_1_bar_per_s": 2.1, "its_range_over_the_methods": [-2.0, 2.8], "free_energy_of_reaction_eV": -0.47}, "400 °C": {"log10_prefactor_per_s": 12.6, "log10_rate_once_there_per_s": 7.6, "log10_rate_at_1_bar_per_s": 3.9, "its_range_over_the_methods": [1.9, 4.4], "free_energy_of_reaction_eV": 0.12}, "900 °C": {"log10_prefactor_per_s": 12.3, "log10_rate_once_there_per_s": 9.4, "log10_rate_at_1_bar_per_s": 4.5, "its_range_over_the_methods": [3.4, 4.8], "free_energy_of_reaction_eV": 0.87}}}, "doubts": ["Some of these results are doubtful; see the notes after them."], "notes_on_the_results": {"doubts": ["With the gas taken from the path's start, the film relaxes to a form 0.13 eV over its first, so energies over the bare film may be too high by as much, and the barrier off by as much."]}}, {"cell": 2, "atoms_M_and_X": [38, 79], "chosen_for": "being typical", "outcome": "The path has one saddle. The barrier counts from another minimum of the molecule's, which lies 0.79 eV under the path's start. M and X stay bonded in the products.", "over_the_free_gas_and_the_bare_film_eV": {"before the top": {"r²SCAN+rVV10": -0.25, "r²SCAN": 0.03, "rev-vdW-DF2": -0.1, "PBE0-D3(BJ)": -0.31}, "top": {"r²SCAN+rVV10": 2.86, "r²SCAN": 3.14, "rev-vdW-DF2": 2.94, "PBE0-D3(BJ)": 2.75}, "products": {"r²SCAN+rVV10": 1.93, "r²SCAN": 2.23, "rev-vdW-DF2": 2.0, "PBE0-D3(BJ)": 1.85}}, "barrier_eV": {"r²SCAN+rVV10": 3.11, "r²SCAN": 3.11, "rev-vdW-DF2": 3.04, "PBE0-D3(BJ)": 3.06}, "r²SCAN+rVV10": {"zero-point_energies_to_add_eV": {"before the top": 0.11, "top": 0.01, "products": 0.14}, "top's_imaginary_wavenumber_with_the_rest_of_the_film_held_per_cm": 1401, "bare_film": {"M's_neighbours_Å": "N 1.71, N 1.71, N 1.75, N 1.75", "X's_neighbours_Å": "Si 1.70, Si 1.71, Si 1.75", "angles_at_X_from_M_degrees": [116, 125], "distances_Å": {"M–X": 1.75}, "Bader_charges": {"M": 3.13, "X": -2.33}, "gap_at_Γ_eV": {"r²SCAN+rVV10": 4.42, "PBE0-D3(BJ)": 6.19}}, "before the top": {"distances_Å": {"M–X": 1.75, "M–Y": 4.2, "Y–H": 1.02, "X–H": 4.91}, "Bader_charges": {"M": 3.13, "X": -2.33, "Y": -1.26, "H": 0.41}, "Y's_neighbours_Å": "H 1.02, H 1.02, H 1.03", "gap_at_Γ_eV": {"r²SCAN+rVV10": 4.5, "PBE0-D3(BJ)": 6.2}}, "top": {"distances_Å": {"M–X": 1.89, "M–Y": 2.0, "Y–H": 1.44, "X–H": 1.25}, "Bader_charges": {"M": 3.11, "X": -2.16, "Y": -1.45, "H": 0.49}, "gap_at_Γ_eV": {"r²SCAN+rVV10": 4.35, "PBE0-D3(BJ)": 6.04}}, "products": {"distances_Å": {"M–X": 1.95, "M–Y": 1.86, "Y–H": 2.65, "X–H": 1.03}, "Bader_charges": {"M": 3.1, "X": -2.01, "Y": -1.5, "H": 0.45}, "Y's_neighbours_Å": "H 1.01, H 1.02, Si 1.86", "gap_at_Γ_eV": {"r²SCAN+rVV10": 4.13, "PBE0-D3(BJ)": 5.88}}, "atoms_about_M_at_the_top_Å": "Si(M) 0.00 0.00 0.00; N 0.77 1.52 -0.32; N -1.50 -0.85 0.31; N 0.48 0.12 1.75; N(X) 0.91 -1.39 -0.90; H(H) -0.15 -1.21 -1.54; N(Y) -0.89 0.00 -1.79; H -1.81 -1.15 -0.62; H 0.87 1.80 -1.30; H -1.85 0.30 -1.65; H -0.46 0.59 -2.50; Si 0.45 2.87 0.65; N 0.68 -2.56 1.54; Si 1.59 -2.67 0.12; Si 1.91 -1.16 -2.33; N 1.27 0.05 -3.32; H -1.54 2.40 -2.27; N 3.36 -0.59 -1.58; H -2.04 -0.23 -3.43; H 0.58 -0.39 -3.95; N 3.26 -2.44 0.63; N 1.45 -4.11 -0.87; N 1.71 -2.67 -3.31", "rates": {"25 °C": {"log10_prefactor_per_s": 14.1, "log10_rate_once_there_per_s": -38.4, "log10_rate_at_1_bar_per_s": -43.7, "its_range_over_the_methods": [-48.4, -41.9], "free_energy_of_reaction_eV": 2.54}, "400 °C": {"log10_prefactor_per_s": 13.1, "log10_rate_once_there_per_s": -10.2, "log10_rate_at_1_bar_per_s": -16.9, "its_range_over_the_methods": [-19.0, -16.2], "free_energy_of_reaction_eV": 3.2}, "900 °C": {"log10_prefactor_per_s": 12.7, "log10_rate_once_there_per_s": -0.6, "log10_rate_at_1_bar_per_s": -7.7, "its_range_over_the_methods": [-8.9, -7.2], "free_energy_of_reaction_eV": 4.03}}}}], "run_times": ["r²SCAN+rVV10 relaxation of the film alone, in VASP, 3 runs (132 atoms): 137 to 197 s each on 16 vCPUs (AMD EPYC, Intel Xeon).", "a search for the reaction's paths with the learned potential PET-MAD and D3(BJ), 3 runs (136 atoms): 8,246 to 9,274 s each on 8 vCPUs (AMD EPYC).", "r²SCAN+rVV10 search for the saddle and its two sides, in VASP, with the learned potential PET-MAD choosing the steps, 5 runs (136 atoms): 1,532 to 2,884 s each on 16 vCPUs (AMD EPYC, Intel Xeon).", "r²SCAN+rVV10 relaxation of the products, in VASP, with the learned potential PET-MAD choosing the steps, 5 runs (136 atoms): 179 to 405 s each on 16 vCPUs (AMD EPYC, Intel Xeon).", "single points in r²SCAN+rVV10, then rev-vdW-DF2, then r²SCAN, then PBE0-D3(BJ), in VASP, 18 runs (4 to 136 atoms): 165 to 1,644 s each on 16 vCPUs (AMD EPYC, Intel Xeon).", "r²SCAN+rVV10 vibrations of the reacting atoms, by finite differences, in VASP, 20 runs (132 to 136 atoms): 434 to 2,314 s each on 16 vCPUs (AMD EPYC, Intel Xeon).", "r²SCAN+rVV10 single points with no spin, opposed spins and as a triplet, in VASP, 10 runs (136 atoms): 504 to 1,109 s each on 16 vCPUs (AMD EPYC, Intel Xeon).", "r²SCAN+rVV10 relaxation of the film once the gas is taken out, in VASP, with the learned potential PET-MAD choosing the steps, 5 runs (132 atoms): 283 to 643 s each on 16 vCPUs (AMD EPYC, Intel Xeon).", "r²SCAN+rVV10 relaxation and vibrations of the free gas, in VASP (4 atoms): 650 s on 16 vCPUs (Intel Xeon)."]}